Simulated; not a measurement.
{"formula": "Rb6Si10O23", "space_group": "Amm2", "property": "surface energy and band edges", "of": {"face": "(0 1 1)", "terminations": ["half a plane of O, with Rb2O2 at 1.20 Å beneath it as cut", "half a plane of O, with Rb2O3 at 0.79 Å beneath it as cut"]}, "method": {"name": "r²SCAN on a slab", "program": "dft"}, "notes": ["The cut leaves half of one plane on each side, and a face that ends in a whole plane can have very different values.", "The cut breaks 14.3 Rb–O (3.02 to 3.42 Å) and 2.6 Si–O (1.61 to 1.66 Å) bonds per nm², for the two new faces together.", "The slab's two sides differ, so its energy and stress are their means, and any pair of numbers is in the order of the terminations.", "The slab is bare and stoichiometric. A learned potential (PET-OMat) chose its cut.", "The remaining notes are on the crystal's structure and ground state.", "The gap in r²SCAN is typically 20 to 30% too narrow, by our tests."], "caution": "Some of these results are doubtful; see the notes after them.", "structure": {"cell": {"a": 8.122, "b": 16.454, "c": 9.348}, "sites": [["Rb", "2a", 0, 0, 0.0034], ["Rb", "2b", 0.5, 0, 0], ["Rb", "4d", 0, 0.121, 0.6343], ["Rb", "4e", 0.5, 0.1195, 0.6353], ["Si", "4c", 0.2001, 0, 0.3566], ["Si", "8f", 0.1898, 0.204, 0.9429], ["Si", "8f", 0.3117, 0.1697, 0.238], ["O", "2a", 0, 0, 0.3388], ["O", "4c", 0.2589, 0, 0.5161], ["O", "4d", 0, 0.2304, 0.9049], ["O", "4e", 0.5, 0.1743, 0.1809], ["O", "8f", 0.1993, 0.2138, 0.119], ["O", "8f", 0.2434, 0.1196, 0.8805], ["O", "8f", 0.2625, 0.0758, 0.2554], ["O", "8f", 0.2981, 0.2165, 0.3891]], "relaxed_in": "r²SCAN", "starting_structure": "a calculated one from the Materials Project", "slab": {"atoms": 117, "thickness_A": 24.4, "surface_cell": {"a": 8.12, "b": 9.46, "gamma": 90.0}}}, "values": {"mean_surface_energy_J_per_m2": null, "ionisation_energy_eV": null, "electron_affinity_eV": null}, "ground_state": {"method": "r²SCAN", "program": "dft", "energy_above_hull_meV_per_atom": 7, "magnetic_order": "none"}, "notes_on_the_results": {"notes": ["As cut, the slab has an electric field inside, from a polar cut or from charge that passes between its sides, and it wasn't relaxed. Another termination of this face needn't have one. Such a field tilts a slab's levels, and makes its energy depend on its thickness. So its figures are unreliable, and none is given as a value.", "The remaining notes are on the crystal's structure and ground state.", "Another structure of this formula, a measured one (COD 1528018) in space group Amm2 too but with its atoms arranged differently, lies 6 meV per atom below the crystal."], "on_the_method": {"known_error": "None applies, since it gives no value."}}, "run_times": {"this_property": ["The learned potential PET-OMat, first guess at the structure, which DFT may not use (39 atoms): 10 s on 4 vCPUs (AMD EPYC).", "The learned potential PET-OMat, screening and relaxations of candidate slabs, 6 runs: from 2.7 min (at most 128 atoms, 1 face) to 34 min (at most 128 atoms, 12 faces) on 16 vCPUs, summing to 66 min.", "r²SCAN single point, 21 runs: from 35 s (78 atoms, 9 k-points, cell with vacuum) to 6.8 min (117 atoms, 30 k-points, cell with vacuum) on 16 vCPUs, summing to 57 min.", "r²SCAN single point, 5 runs (39 atoms): from 24 s (3×3×3 k-mesh) to 55 s (30 k-points) on 4 vCPUs (AMD EPYC), summing to 3.0 min.", "r²SCAN relaxation in a fixed cell (78 atoms, 4 k-points, cell with vacuum, 28 steps): 1.9 min on 16 vCPUs (AMD EPYC).", "r²SCAN single point with band energies, 2 runs (39 atoms, bands at 1 k-point): 15 s (8 k-points) and 28 s (3×3×3 k-mesh) on 4 vCPUs (AMD EPYC).", "HSE06 single point (39 atoms, 8 k-points): 20 s on 16 vCPUs (AMD EPYC).", "Together these used 34 vCPU-hours.", "These runs were for 10 cuts of its faces together."]}}